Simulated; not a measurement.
{"formula": "SrPtZn2", "space_group": "Pnma", "property": "electric field gradients and quadrupole couplings", "method": {"name": "r²SCAN", "program": "dft", "known_error": "These runs use's own PAW data, which differ from the ground state's."}, "notes": ["The gradients are for atoms at rest. Vzz is the tensor's principal value of largest size. A coupling is the size of eQVzz/h, for the isotope's tabulated quadrupole moment Q (Stone, IAEA, INDC(NDS)-0833, 2021).", "Spin–orbit coupling is left out, which can move the gradients at and beside Pt. In our tests it moved some heavy elements' by next to nothing, and Bi's in Bi₂Se₃ by over half.", "We haven't compared a gradient at Pt with measurement, so the known error doesn't cover it."], "caution": "Some of these results are doubtful; see the notes after them.", "structure": {"cell": {"a": 7.814, "b": 6.915, "c": 6.044}, "sites": [["Sr", "4c", 0.0395, 0.25, 0.1093], ["Pt", "4c", 0.3577, 0.25, 0.8402], ["Zn", "8d", 0.1487, 0.0604, 0.5827]], "relaxed_in": "r²SCAN", "starting_structure": "a guess, made by putting other elements into another crystal's structure, and relaxing or resizing it with learned potentials"}, "values": {"sites": {"Sr": {"Vzz_1e21_V_per_m2": 4.24, "asymmetry": 0.91, "isotope": "87Sr", "quadrupole_coupling_size_MHz": 31.2, "highest_NQR_line_MHz": 4.84}, "Pt": {"Vzz_1e21_V_per_m2": 31.9, "asymmetry": 0.23, "Vzz_axis": "at 67° to its shortest bond (to Zn)"}, "Zn": {"Vzz_1e21_V_per_m2": 10.1, "asymmetry": 0.48, "isotope": "67Zn", "quadrupole_coupling_size_MHz": 29.9, "highest_NQR_line_MHz": 8.6}}}, "ground_state": {"method": "r²SCAN", "program": "dft", "energy_above_hull_meV_per_atom": 0, "magnetic_order": "none"}, "notes_on_the_results": {"notes": ["By Löwdin's projections in the DFT code, Pt's d orbitals hold 9.28 electrons, and dxy + dx²−y² − (dxz + dyz)/2 − dz² is −0.05, with z along the axis of Vzz. These counts move charge from anions to cations, so they compare only between sites with like neighbours, and to about 0.03 electron. A positive imbalance makes Vzz more positive, but uneven p orbitals, which aren't counted, often outweigh it.", "The gradient at Pt is what is left of large parts that cancel.", "At Sr and Zn, a coarser mesh of k-points may change the gradient by up to a quarter, or by 0.04 × 10²¹ V/m² where it is small.", "Where the asymmetry is near 1, Vzz's sign and axis say little.", "The remaining notes are on the crystal's structure and ground state.", "Learned potentials relaxed some other structures of this formula and put them higher, and DFT didn't calculate them, so one may still be lower."]}, "run_times": {"this_property": ["r²SCAN single point with electric field gradients (16 atoms, 560 k-points): 3.3 min on 4 vCPUs (Intel Xeon).", "r²SCAN single point with electric field gradients on a coarser k-mesh as a check (16 atoms, 256 k-points): 84 s on 4 vCPUs (Intel Xeon).", "r²SCAN single point (16 atoms, 256 k-points): 24 s on 16 vCPUs (AMD EPYC).", "Together these used 25 vCPU-minutes."]}}